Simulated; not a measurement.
{"formula": "Rb2K2OI2", "space_group": "I4/mmm", "property": "self-trapping of a carrier as a small polaron", "of": {"carrier": "electron"}, "method": {"name": "r²SCAN+rVV10 supercell at one k-point, searched from several distortions in PBEsol, with the carrier's self-interaction avoided by taking its energy from an orbital of the distorted, neutral cell and its forces from a run with a twentieth of it", "program": "VASP 6.6.1, with our DFT code for the permittivities", "known_error": "In 34 cases in oxides and halides, of which only three were free holes, it agreed with measurement on whether a carrier traps itself."}, "notes": ["A starting distortion around a single atom was calculated for Rb and K, and for no other element.", "The values leave out spin–orbit coupling.", "The remaining notes are on the crystal's structure and ground state.", "The gap in r²SCAN+rVV10 is typically 20 to 30% too narrow, by our tests."], "structure": {"cell": {"a": 5.289, "c": 17.948}, "sites": [["Rb", "4e", 0, 0, 0.1495], ["K", "4c", 0, 0.5, 0], ["O", "2a", 0, 0, 0], ["I", "4e", 0, 0, 0.3583]], "relaxed_in": "r²SCAN+rVV10", "starting_structure": "a calculated one, made by putting other elements into a structure from the Materials Project or the Crystallography Open Database and relaxing it with the learned potential PET-OMat"}, "values": {"trapping_energy_eV": 0.0}, "ground_state": {"method": "r²SCAN+rVV10", "program": "our DFT code", "energy_above_hull_meV_per_atom": 0, "magnetic_order": "none"}, "notes_on_the_results": {"notes": ["The supercell has 56 atoms, and its images lie 10.6 Å apart. In that cell, at one mean-value k-point, away from Γ, VASP relaxed two starting distortions with PBEsol, in which none bound the electron, and then the likeliest of them with r²SCAN+rVV10. In r²SCAN+rVV10, at that k-point, the undistorted cell's lowest empty orbital is 44% on Rb, 28% on I and 24% on K, counting only what lies within spheres about the atoms, which would miss much of it if it is s-like.", "No self-trapped electron was found. From the likeliest starting structure it spread too far to count as localised in both functionals, even when the forces that it exerts on the atoms were artificially increased. So the trapping energy is given as 0. A large polaron, wider than the cell, isn't ruled out."]}, "run_times": {"this_property": ["Our DFT code, r²SCAN single point, 2 runs (7 atoms): 6 s (147 k-points) and 7 s (36 k-points) on 4 vCPUs.", "Our DFT code, r²SCAN single point with band energies, 2 runs (7 atoms, 36 k-points): 5 s (bands at 4 k-points) and 11 s (bands at 49 k-points) on 4 vCPUs (AMD EPYC).", "Our DFT code, r²SCAN DFPT Γ-point phonons, permittivity and Born charges with their ground state (7 atoms, 75 k-points, further k-points of its own for the field's response): 29 s on 16 vCPUs (Intel Xeon)."]}}